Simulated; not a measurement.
{"formula": "LiSr2ReO6", "space_group": "I4/m", "property": "electric field gradients and quadrupole couplings", "method": {"name": "r²SCAN", "program": "dft", "known_error": "In our tests on 74 crystals, 83 quadrupole couplings of various elements lay typically 10% from the measured ones, and within 25% four times in five, though small ones can be far off."}, "notes": ["The gradients are for atoms at rest. Vzz is the tensor's principal value of largest size. A coupling is the size of eQVzz/h, for the isotope's tabulated quadrupole moment Q (Stone, IAEA, INDC(NDS)-0833, 2021). A site's number counts its element's sites in the structure's order. The gradients are calculated with harder PAW data than usual, which can change the gradients at elements other than Re by about a tenth.", "Spin–orbit coupling is left out, which can move the gradients at and beside Re. In our tests it moved some heavy elements' by next to nothing, and Bi's in Bi₂Se₃ by over half.", "The remaining notes are on the crystal's structure and ground state.", "The gap in r²SCAN is typically 20 to 30% too narrow, by our tests."], "structure": {"cell": {"a": 5.527, "c": 7.969}, "sites": [["Li", "2a", 0, 0, 0], ["Sr", "4d", 0, 0.5, 0.25], ["Re", "2b", 0, 0, 0.5], ["O", "4e", 0, 0, 0.2643], ["O", "8h", 0.2245, 0.3033, 0]], "relaxed_in": "r²SCAN", "starting_structure": "a calculated one from the Materials Project"}, "values": {"sites": {"Li": {"Vzz_1e21_V_per_m2": 0.016, "asymmetry": 0.0, "isotope": "7Li", "quadrupole_coupling_size_MHz": 0.016, "highest_NQR_line_MHz": 0.008}, "Sr": {"Vzz_1e21_V_per_m2": -4.14, "asymmetry": 0.0, "isotope": "87Sr", "quadrupole_coupling_size_MHz": 30.5, "highest_NQR_line_MHz": 5.09}, "Re": {"Vzz_1e21_V_per_m2": 3.46, "asymmetry": 0.0, "Vzz_axis": "along c (towards a neighbouring O)", "isotope": "187Re", "quadrupole_coupling_size_MHz": 162, "highest_NQR_line_MHz": 48.7}, "O1": {"Vzz_1e21_V_per_m2": 0.53, "asymmetry": 0.0, "isotope": "17O", "quadrupole_coupling_size_MHz": 0.326, "highest_NQR_line_MHz": 0.098}, "O2": {"Vzz_1e21_V_per_m2": -0.68, "asymmetry": 0.73, "isotope": "17O", "quadrupole_coupling_size_MHz": 0.419, "highest_NQR_line_MHz": 0.116}}}, "ground_state": {"method": "r²SCAN", "program": "dft", "energy_above_hull_meV_per_atom": 0, "magnetic_order": "none"}, "notes_on_the_results": {"notes": ["By Löwdin's projections, Re's d orbitals hold 4.51 electrons, and dxy + dx²−y² − (dxz + dyz)/2 − dz² is +0.01, with z along the axis of Vzz. These counts move charge from anions to cations, so they compare only between sites with like neighbours, and to about 0.03 electron. A positive imbalance makes Vzz more positive, but uneven p orbitals, which aren't counted, often outweigh it."]}, "run_times": {"this_property": ["r²SCAN single point with electric field gradients (10 atoms, 300 k-points, 800 eV cutoff): 15 s on 4 vCPUs (AMD EPYC).", "r²SCAN single point (10 atoms, 300 k-points): 10 s on 4 vCPUs (AMD EPYC).", "Together these used 1.7 vCPU-minutes."]}}